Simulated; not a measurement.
{"formula": "Ca3CoScO6", "space_group": "R-3c", "property": "Seebeck coefficient against doping and temperature", "of": {"carriers": "holes"}, "method": {"name": "Boltzmann equation at a constant relaxation time, on r²SCAN+U's bands with spin–orbit coupling", "program": "The DFT code and BoltzTraP2 26.3.1", "known_error": "In our only tests with gaps over 1 eV in r²SCAN, on three oxides and TiCoSb, whose gaps reach 2.2 eV, it fell short of all 14 measured coefficients, typically by a third."}, "notes": ["BoltzTraP2 interpolated the bands from 43 k-points that symmetry leaves distinct, and misses further points near the edges by about 3 meV.", "Each mass is that of one parabolic band with as many holes and the same conductivity or Seebeck coefficient.", "The values without an axis are for grains of all orientations side by side.", "While one sign of carrier conducts, the coefficient depends on how the relaxation time changes with energy, and not on its length. The second set of values has scattering in proportion to the density of states, which in doped crystals missed measurements by more, nearly always falling short, and sometimes had the wrong sign.", "Doping only moves the Fermi level in the static crystal's bands, which is crude at 10²¹ per cm³. Phonon drag and polarons are left out, and whether the crystal can be so doped or so heated isn't calculated.", "The remaining notes are on the crystal's structure and ground state.", "In a compound of low-spin Fe, Co or Ni without moments, the gap in r²SCAN+U can be too wide as well as too narrow."], "caution": "Some of these results are doubtful; see the notes after them.", "structure": {"cell": {"a": 9.146, "c": 10.512}, "sites": [["Ca", "18e", 0.3683, 0, 0.25], ["Co", "6b", 0, 0, 0], ["Sc", "6a", 0, 0, 0.25], ["O", "36f", 0.0233, 0.178, 0.3881]], "relaxed_in": "r²SCAN+U (U = 2.3 eV on Co)", "starting_structure": "a calculated one from the Materials Project"}, "values": {"net_doping_per_cm3": [1e+18, 1e+19, 1e+20, 1e+21], "seebeck_coefficient_microvolt_per_K": {"300 K": [628, 430, 240, 97], "600 K": [752, 554, 358, 181], "900 K": [823, 625, 428, 238]}, "seebeck_coefficient_with_scattering_by_density_of_states_microvolt_per_K": {"300 K": [562, 365, 177, 15], "600 K": [668, 470, 273, 88], "900 K": [736, 537, 340, 148]}, "seebeck_coefficient_by_axis_microvolt_per_K": {"a": {"300 K": [620, 422, 231, 93], "600 K": [751, 553, 357, 184], "900 K": [826, 628, 431, 243]}, "c": {"300 K": [641, 444, 253, 102], "600 K": [754, 556, 360, 177], "900 K": [818, 620, 423, 231]}}, "conductivity_over_relaxation_time_1e18_per_ohm_m_s": {"300 K": [0.0092, 0.092, 0.89, 6.6], "600 K": [0.0054, 0.054, 0.52, 4.3], "900 K": [0.0034, 0.034, 0.34, 3.0]}, "conductivity_over_relaxation_time_by_axis_1e18_per_ohm_m_s": {"a": {"300 K": [0.0087, 0.087, 0.83, 5.7], "600 K": [0.0049, 0.049, 0.47, 3.8], "900 K": [0.0031, 0.031, 0.3, 2.7]}, "c": {"300 K": [0.01, 0.1, 1.0, 8.6], "600 K": [0.0064, 0.064, 0.63, 5.3], "900 K": [0.004, 0.04, 0.4, 3.6]}}, "fermi_level_below_the_valence_band_top_eV": {"300 K": [-0.12, -0.06, 0.0, 0.1], "600 K": [-0.33, -0.21, -0.09, 0.04], "900 K": [-0.57, -0.39, -0.21, -0.02]}, "conductivity_mass_in_electron_masses": {"300 K": [3.1, 3.1, 3.2, 4.2], "600 K": [5.2, 5.2, 5.4, 6.5], "900 K": [8.3, 8.3, 8.4, 9.3]}, "seebeck_mass_in_electron_masses": {"300 K": [2.8, 2.8, 2.9, 3.5], "600 K": [3.7, 3.7, 3.8, 4.1], "900 K": [4.3, 4.3, 4.3, 4.4]}, "highest_power_factor_over_relaxation_time_1e10_W_per_m_K2_s": {"300 K": 6.5, "600 K": 14, "900 K": 17}, "doping_at_that_power_factor_per_cm3": {"300 K": 4e+20, "600 K": 1e+21, "900 K": 1e+21}, "seebeck_coefficient_at_that_power_factor_microvolt_per_K": {"300 K": 137, "600 K": 181, "900 K": 238}, "gap_of_these_bands_eV": 3.23}, "ground_state": {"method": "r²SCAN+U", "program": "dft", "energy_above_hull_meV_per_atom": 0, "magnetic_order": "none"}, "notes_on_the_results": {"notes": ["The bands have a gap of 3.23 eV, against a gap of 3.24 eV without spin–orbit coupling.", "Within 0.3 eV of their top, the valence bands have maxima at Γ (one valley), at the zone-boundary point k = (0.5, 0.5, 0) (3 valleys, 0.17 eV lower) and at a point near k = (0, 0.6, 0.4) (6 valleys, 0.25 eV lower). Here k is in the reciprocal axes of the conventional cell. Valleys with a barrier of under 15 meV between them count as one.", "The highest power factor is sought among the dopings of 10¹⁷ to 10²¹ per cm³ that give the coefficient the carriers' own sign, and leave the Fermi level within 0.5 eV of the gap. At 600 and 900 K it is still rising at one of those limits."]}, "run_times": {"this_property": ["r²SCAN+U+SOC single point with band energies, 2 runs (22 atoms, 54 k-points): 28 s (bands at 26 k-points) and 34 s (bands at 45 k-points) on 16 vCPUs (AMD EPYC).", "BoltzTraP2, band interpolation and Boltzmann transport (22 atoms, 18 bands, 43 irreducible k-points): 4 s on 4 vCPUs (AMD EPYC).", "BoltzTraP2, band interpolation and search for valleys (22 atoms, 18 bands, 43 irreducible k-points): 3 s on 4 vCPUs (AMD EPYC).", "Together these used 17 vCPU-minutes."]}}